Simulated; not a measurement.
{"formula": "C24H30B2N2O2", "space_group": "P-1", "property": "orbital make-up of the electronic states", "method": {"name": "r²SCAN+rVV10, with Löwdin's projections of the states", "program": "our DFT code", "known_error": "In our tests on 61 crystals, our DFT code and VASP agreed within 0.05 eV on a centre and 1 point on a share nine times in ten, but another choice of orbitals often changes a share by 10 to 60% of itself, and typically moves a centre by 0.1 eV, or by 0.3 for an early metal's d and 0.7 for a metal's p."}, "notes": ["Our DFT code projects the states on free atoms' orbitals, made orthogonal by Löwdin's method, and our own script averages over energy, so counts and shares are approximate.", "A shell's centre is the mean energy of the middle 80% of its filled states, over all its element's atoms, and its marks are the means around their 10% and 90% points. Its count includes its share of the bonds, so a formally empty shell has one too.", "Energies are from the valence-band top, and states are counted down to −12 eV. A shell may have gaps between its marks, so its centre is a mean and needn't be a level. Weight in a distant band can pull a mark far out, and the centre too.", "The shares of the highest filled and the lowest empty state are means over any states that are degenerate with them. Those within 0.3 eV can differ, since a flatter band nearby can outweigh that state.", "The rest of the states lies in shells that aren't named, such as most elements' outer s, or in no orbital, as between the atoms."], "caution": "Some of these results are doubtful; see the notes after them.", "structure": {"cell": {"a": 6.922, "b": 7.177, "c": 10.797, "alpha": 82.2, "beta": 79.11, "gamma": 69.62}, "sites": [["C", "2i", 0.0341, 0.2283, 0.0612], ["C", "2i", 0.0652, 0.1354, 0.4087], ["C", "2i", 0.14, 0.8148, 0.5301], ["C", "2i", 0.1646, 0.1853, 0.7328], ["C", "2i", 0.2084, 0.9469, 0.4403], ["C", "2i", 0.2145, 0.083, 0.1245], ["C", "2i", 0.2104, 0.2995, 0.6242], ["C", "2i", 0.37, 0.3722, 0.1488], ["C", "2i", 0.3244, 0.0272, 0.7755], ["C", "2i", 0.4466, 0.4805, 0.2314], ["C", "2i", 0.4269, 0.9002, 0.3844], ["C", "2i", 0.4146, 0.2552, 0.5654], ["H", "2i", 0.038, 0.8453, 0.99], ["H", "2i", 0.0868, 0.334, -0.0072], ["H", "2i", 0.0075, 0.2173, 0.783], ["H", "2i", 0.0889, 0.6842, 0.8691], ["H", "2i", 0.087, 0.4223, 0.5878], ["H", "2i", 0.1677, 0.9604, 0.178], ["H", "2i", 0.2357, 0.48, 0.1093], ["H", "2i", 0.2461, 0.669, 0.5551], ["H", "2i", 0.3253, 0.5409, 0.3106], ["H", "2i", 0.3452, 0.012, 0.0523], ["H", "2i", 0.2977, 0.9302, 0.8578], ["H", "2i", 0.4905, 0.6052, 0.1789], ["H", "2i", 0.488, 0.3252, 0.0652], ["H", "2i", 0.4527, 0.3386, 0.4787], ["H", "2i", 0.4159, 0.6192, 0.7288], ["B", "2i", 0.2932, 0.1909, 0.2177], ["O", "2i", 0.1264, 0.2682, 0.3269], ["N", "2i", 0.4765, 0.0153, 0.281]], "relaxed_in": "r²SCAN+rVV10", "starting_structure": "a measured one from the Crystallography Open Database"}, "values": {"filled_shells": {"C 2p": {"electrons_per_atom": 2.8, "centre_eV": -5.13, "lower_mark_eV": -9.1, "upper_mark_eV": -2.0}, "H 1s": {"electrons_per_atom": 0.7, "centre_eV": -5.61, "lower_mark_eV": -10.3, "upper_mark_eV": -2.8}, "B 2p": {"electrons_per_atom": 1.6, "centre_eV": -4.8, "lower_mark_eV": -10.0, "upper_mark_eV": -1.2}, "O 2p": {"electrons_per_atom": 4.6, "centre_eV": -4.61, "lower_mark_eV": -9.1, "upper_mark_eV": -1.2}, "N 2p": {"electrons_per_atom": 3.2, "centre_eV": -6.26, "lower_mark_eV": -10.4, "upper_mark_eV": -2.6}}, "shares_within_0.3_eV_of_the_valence_band_top_percent": {"C 2p": 59, "O 2p": 32, "N 2p": 3, "B 2p": 2, "H 1s": 2, "the rest": 3}, "shares_within_0.3_eV_of_the_conduction_band_bottom_percent": {"C 2p": 80, "N 2p": 15, "O 2p": 1, "the rest": 3}, "shares_of_the_highest_filled_state_percent": {"C 2p": 62, "O 2p": 31, "B 2p": 2, "H 1s": 1, "N 2p": 1, "the rest": 3}, "shares_of_the_lowest_empty_state_percent": {"C 2p": 83, "N 2p": 13, "O 2p": 1, "the rest": 3}}, "ground_state": {"method": "r²SCAN+rVV10", "program": "our DFT code", "energy_above_hull_meV_per_atom": 169, "magnetic_order": "none"}, "notes_on_the_results": {"notes": ["What a shell has below the lowest energy that is counted, as in the 2s bands of N, O and F, is left out, so its count can be short. That limit may run through a band here, so the marks and centres of H 1s, B 2p and N 2p may depend on it.", "The remaining notes are on the crystal's structure and ground state.", "Its volume ends 8% smaller than in the measured structure from which it began. The calculation leaves out thermal and zero-point expansion.", "In our tests on crystals of molecules, so narrow a gap in r²SCAN+rVV10 was typically 25 to 40% narrower than HSE06's, which may itself be too narrow."]}, "run_times": {"this_property": ["Our DFT code, r²SCAN+rVV10 single point with density of states (60 atoms, 48 k-points, 486-point k-mesh for the density of states): 2.5 min on 16 vCPUs (AMD EPYC)."]}}